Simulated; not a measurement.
{"title": "Cu dissolved in TiC", "series": ["Cu in conducting carbides, between the sites", "Cu in conducting carbides, on a metal's site", "Cu in conducting carbides, on a non-metal's site", "Guests in TiC, between the sites", "Guests in TiC, on the C site", "Guests in TiC, on the Ti site"], "method": "Plane-wave PAW DFT in our DFT code, in a neutral periodic cell of the ideal crystal, of fixed size, at 0 K, with no zero-point energy or spin–orbit coupling. The learned potentials PET-MAD-S 1.6 and PET-OMat-S 1.0 proposed starting structures, and give none of the values. r²SCAN relaxed them with quicker settings: a 2×2×2 k-mesh, a smearing of 0.2 eV, coarser grids, larger cores for a host's late metals, and plane waves that fade out around 390 eV. r²SCAN's energies are single points at those structures, on a 6×6×6 mesh (interpolated from a coarser one) with that cutoff at 450 eV and a search for lower electronic and magnetic states, and are extrapolated from a smearing of 0.1 eV to none. PBEsol, RPBE and optB86b-vdW gave single points on the coarse mesh, with spin only where r²SCAN has moments and with those structures stretched to each one's own lattice, and take r²SCAN's correction for the mesh.", "definitions": "A solution energy is that of putting one guest atom in the crystal, and is positive where that costs energy. The guest comes from face-centred cubic Cu. A removed host atom goes to a reservoir at either of two limits. Each is where the host meets that pure element (hexagonal close-packed Ti; diamond) or, if that comes first, where the other element's vacancies cost nothing. Each method has its own limits, which are named as in r²SCAN. These are outer bounds, which ignore antisites, the host's other compounds and any that the guest would form. A relaxation volume is by how much the defect would swell a free crystal, from the cell's pressure. The strain energy is roughly what that swelling would take off the solution energy, and hasn't been taken off. A route's highest saddle includes the making of any vacancy, and so is its activation energy in equilibrium, along its easiest direction. Routes and sites that aren't listed aren't compared, and may be lower.", "known_errors": "These solution energies haven't been checked against measurements. Interstitials' barriers in compounds haven't been checked against measurements. In compounds, activation energies were on average 51% off the measured ones, and 9 of 10 were too high. That misses our mark for the values. In tests, a final mesh 1.6 times as dense moved 9 solution energies by 0.03 eV on average (0.9% of their size, and 0.06 eV at most). Cells of twice the size moved 15 solution energies by 0.05 eV on average (1.4% of their size, and 0.19 eV at most). VASP in our DFT code's place moved 9 solution energies by 0.01 eV on average (0.3% of their size, and 0.03 eV at most).", "doubts": ["Some of these results are doubtful; see the notes after them."], "host": {"name": "TiC", "structure": "rock salt", "space_group": "Fm-3m (225)", "r²SCAN lattice constants, Å": [4.328, 4.328, 4.328], "r²SCAN bulk modulus, GPa": 263, "supercell": "128 sites, at least 12.24 Å from their images", "formation energy, eV per atom": {"r²SCAN": -1.04, "PBEsol": -0.93, "RPBE": -0.88, "optB86b-vdW": -0.97}, "r²SCAN mean Bader charges, e": {"Ti": 1.79, "C": -1.79}, "r²SCAN chemical potentials, in eV from the pure elements'": {"Ti-rich (where C vacancies cost nothing)": {"Ti": -1.29, "C": -0.8}, "C-rich": {"Ti": -2.09, "C": 0.0}}}, "sites": {"on the Ti site": {"solution energy, eV": {"against pure Ti": {"r²SCAN": 6.6, "PBEsol": 6.43, "RPBE": 6.19, "optB86b-vdW": 6.38}, "Ti-rich (where C vacancies cost nothing)": {"r²SCAN": 5.31, "PBEsol": 5.24, "RPBE": 4.93, "optB86b-vdW": 5.31}, "C-rich": {"r²SCAN": 4.51, "PBEsol": 4.57, "RPBE": 4.43, "optB86b-vdW": 4.45}}, "agreement": "r²SCAN, PBEsol, RPBE and optB86b-vdW put its value against pure Ti from 6.19 to 6.60 eV, a spread of 6% of r²SCAN's value.", "in r²SCAN": {"guest's nearest atoms' distances, Å": {"C": [2.18, 2.18, 2.18, 2.18, 2.18, 2.18]}, "guest's Bader charge, e": 0.78, "guest's Bader volume, Å³": 9.1, "guest's moment, μB": 0.0, "relaxation volume, Å³": -0.8, "those distances in the perfect crystal, Å": {"C": [2.16, 2.16, 2.16, 2.16, 2.16, 2.16]}, "guest's distance from the site, Å": 0.0, "largest move of a host atom, Å": 0.01, "strain energy of the fixed cell, eV": 0.0, "atoms around the guest (x y z from it, Å)": "C 0.00 0.00 2.18; C 0.00 0.00 -2.18; C 0.00 2.18 0.00; C 0.00 -2.18 0.00; C -2.18 0.00 0.00; C 2.18 0.00 0.00; Ti -2.15 0.00 -2.15; Ti -2.15 -2.15 0.00; Ti 0.00 2.15 2.15; Ti 0.00 -2.15 -2.15; Ti 2.15 0.00 2.15; Ti 2.15 2.15 0.00; Ti -2.15 0.00 2.15; Ti 0.00 2.15 -2.15; Ti -2.15 2.15 0.00; Ti 0.00 -2.15 2.15; Ti 2.15 0.00 -2.15; Ti 2.15 -2.15 0.00"}}, "on the C site": {"solution energy, eV": {"against pure C": {"r²SCAN": 3.47, "PBEsol": 3.27, "RPBE": 3.15, "optB86b-vdW": 3.27}, "Ti-rich (where C vacancies cost nothing)": {"r²SCAN": 2.67, "PBEsol": 2.6, "RPBE": 2.65, "optB86b-vdW": 2.41}, "C-rich": {"r²SCAN": 3.47, "PBEsol": 3.27, "RPBE": 3.15, "optB86b-vdW": 3.27}}, "agreement": "r²SCAN, PBEsol, RPBE and optB86b-vdW put its value against pure C from 3.15 to 3.47 eV, a spread of 9% of r²SCAN's value.", "in r²SCAN": {"guest's nearest atoms' distances, Å": {"Ti": [2.37, 2.37, 2.37, 2.37, 2.37, 2.37], "C": [3.05, 3.05, 3.06, 3.06, 3.06, 3.06, 3.06, 3.06, 3.06, 3.06, 3.06, 3.06]}, "guest's Bader charge, e": -0.67, "guest's Bader volume, Å³": 14.1, "guest's moment, μB": 0.0, "relaxation volume, Å³": 9.8, "those distances in the perfect crystal, Å": {"Ti": [2.16, 2.16, 2.16, 2.16, 2.16, 2.16]}, "guest's distance from the site, Å": 0.0, "largest move of a host atom, Å": 0.21, "strain energy of the fixed cell, eV": 0.06, "atoms around the guest (x y z from it, Å)": "Ti 0.00 0.00 -2.37; Ti -2.37 0.00 0.00; Ti 0.00 -2.37 0.00; Ti 0.00 2.37 0.00; Ti 2.37 0.00 0.00; Ti 0.00 0.00 2.37; C -2.16 0.00 -2.16; C 0.00 -2.16 -2.16; C -2.16 -2.16 0.00; C 0.00 2.16 -2.16; C 2.16 0.00 -2.16; C -2.16 2.16 0.00; C 2.16 2.16 0.00; C 2.16 -2.16 0.00; C 0.00 2.16 2.16; C 2.16 0.00 2.16; C -2.16 0.00 2.17; C 0.00 -2.16 2.17"}}, "added, as an interstitial": {"solution energy, eV": {"r²SCAN": 5.72, "PBEsol": 5.37, "RPBE": 5.29, "optB86b-vdW": 5.52}, "agreement": "r²SCAN, PBEsol, RPBE and optB86b-vdW put it from 5.29 to 5.72 eV, a spread of 8% of r²SCAN's value.", "in r²SCAN": {"form": "The guest is on a site of C, 0.07 Å from its centre. An atom of C (2.0 Å from the guest) lies off the sites, 1.48 Å from an atom of C.", "guest's nearest atoms' distances, Å": {"C": [1.99], "Ti": [2.36, 2.37, 2.38, 2.38, 2.41, 2.43]}, "guest's Bader charge, e": -0.49, "guest's Bader volume, Å³": 13.1, "guest's moment, μB": 0.0, "relaxation volume, Å³": 16.4, "atoms around the guest (x y z from it, Å)": "C 1.01 -1.39 -1.00; Ti -2.36 0.08 0.02; Ti -0.01 0.07 2.37; Ti 0.04 0.13 -2.37; Ti 2.38 0.13 -0.03; Ti 0.01 2.41 0.00; Ti -0.20 -2.41 0.21; C 0.14 -2.05 -2.01; C 2.02 -2.05 -0.13; C -2.13 0.07 -2.15; C 2.15 0.07 2.14; C -2.21 -2.11 0.02; C -0.01 -2.11 2.22; C -2.16 0.07 2.17; C -2.17 2.24 0.00; C 0.01 2.24 -2.17; C 0.00 2.24 2.17; C 2.17 2.23 -0.01; C 2.26 0.12 -2.25", "strain energy of the fixed cell, eV": 0.17}}}, "compared": {"Ti-rich (where C vacancies cost nothing)": {"lowest of these sites": {"r²SCAN": "C site", "PBEsol": "C site", "RPBE": "C site", "optB86b-vdW": "C site"}, "each route's highest saddle over the guest on its lowest site, or in a pair with a vacancy where that lies lower, eV": {"as an interstitial": {"r²SCAN": 4.91, "PBEsol": 5.1, "RPBE": 4.81, "optB86b-vdW": 5.23}, "by Ti vacancies": {"r²SCAN": 10.15, "PBEsol": 9.33, "RPBE": 8.39, "optB86b-vdW": 10.29}, "by C vacancies": {"r²SCAN": 2.72, "PBEsol": 2.64, "RPBE": 2.48, "optB86b-vdW": 2.71}}, "such a pair's depth under the lowest site, with its vacancy paid for and with no clusters, eV": {"on C sites": {"r²SCAN": 0.1, "PBEsol": 0.09, "RPBE": 0.1, "optB86b-vdW": 0.09}}, "lowest of these routes": {"r²SCAN": "by C vacancies", "PBEsol": "by C vacancies", "RPBE": "by C vacancies", "optB86b-vdW": "by C vacancies"}}, "C-rich": {"lowest of these sites": {"r²SCAN": "C site", "PBEsol": "C site", "RPBE": "C site", "optB86b-vdW": "C site"}, "each route's highest saddle over the guest on its lowest site, eV": {"as an interstitial": {"r²SCAN": 4.01, "PBEsol": 4.34, "RPBE": 4.21, "optB86b-vdW": 4.27}, "by Ti vacancies": {"r²SCAN": 7.65, "PBEsol": 7.23, "RPBE": 6.78, "optB86b-vdW": 7.61}, "by C vacancies": {"r²SCAN": 3.41, "PBEsol": 3.21, "RPBE": 2.88, "optB86b-vdW": 3.48}}, "lowest of these routes": {"r²SCAN": "by C vacancies", "PBEsol": "by C vacancies", "RPBE": "by C vacancies", "optB86b-vdW": "by C vacancies"}}}, "notes_on_the_results": {"doubts": ["The route by Ti vacancies has doubts, which its own record lists."]}, "run_times": ["r²SCAN relaxation of the perfect supercell, in our DFT code (128 atoms): 61 s on 16 vCPUs (AMD EPYC).", "r²SCAN single points at the full cutoff, on the fine mesh with a search for lower electronic states, and on the coarse mesh, in our DFT code, 6 runs (128 to 129 atoms): 269 to 817 s each on 32 vCPUs (AMD EPYC).", "single points in PBEsol, RPBE, optB86b-vdW, in our DFT code, 4 runs (128 to 129 atoms): 98 to 315 s each on 8 vCPUs (AMD EPYC).", "relaxations of a reference crystal or molecule in each functional, in our DFT code, 8 runs (1 to 8 atoms): 5 to 13 s each on 8 vCPUs (AMD EPYC).", "a search for single sites' forms with the learned potential PET-OMat-S 1.0, which only proposes structures, 2 runs (128 atoms): 94 to 111 s each on 4 vCPUs (AMD EPYC).", "r²SCAN relaxations of one site, in our DFT code, 2 runs (128 atoms): 39 to 42 s each on 8 vCPUs (AMD EPYC).", "a search for forms and paths with the learned potential PET-OMat-S 1.0, which only proposes structures (129 atoms): 1,215 s on 8 vCPUs (AMD EPYC).", "a stretch of the search for the lowest path, which is many r²SCAN relaxations and elastic bands, in our DFT code (129 atoms): 649 s on 16 vCPUs (AMD EPYC).", "single points in HSE06, in our DFT code (129 atoms): 42 s on one H200."]}